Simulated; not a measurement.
{"formula": "SrMgGe", "space_group": "Pnma", "property": "lattice thermal conductivity", "of": {"temperature_K": 300}, "method": {"name": "the phonons' Boltzmann equation with three-phonon, four-phonon and isotope scattering, and wave-like tunnelling between branches, on forces from r²SCAN", "program": "The DFT code, phono3py 4.13 and FourPhonon 1.3, with our own scripts for the force constants", "known_error": "In our test of r²SCAN near 300 K on 44 crystals that are bonded in three dimensions, it lay typically 13% above single crystals' measured values and 50% above polycrystals', and one in ten was off by a factor of 2."}, "notes": ["The crystal is taken as perfectly ordered, and any mixing of its elements on one kind of site, as in a solid solution, would usually lower the conductivity, and greatly if their masses differ widely.", "The conductivity is a mean over directions, for the perfect lattice as it is at 0 K, whether or not that survives to this temperature.", "The force constants were fitted to the forces in 118 randomly displaced supercells, with Born charges found by perturbation theory with r²SCAN.", "The strongest bonds set the cubic forces' share, which says little of a loosely held atom.", "The carriers' medians are weighted by the heat that each mode carries, and that of the free path needn't be the product of the other two. These medians follow whichever modes still carry the heat, so more scattering can raise them.", "Branches are counted from the lowest at each wavevector.", "The phonons' mesh has 637 wavevectors, and a listed mode's share of the heat is that of all its equivalent wavevectors together. The modes nearest Γ also stand for the longer waves that the mesh misses, so their shares, and those of the lowest frequencies, depend on the mesh.", "Tunnelling between branches is in the conductivity, and is left out of the shares of the heat and of the medians.", "The grains' walls are taken to scatter every phonon. The values by axis within one grain have the bulk crystal's tunnelling.", "Wavevectors q are in the reciprocal axes of the conventional cell.", "The remaining notes are on the crystal's structure and ground state.", "A real form can lie above another if it is made at high pressure or temperature. DFT can also misrank two forms, as r²SCAN puts rutile above anatase, and hcp Co above bcc."], "caution": "The crystal's structure or ground state is in some doubt; see the notes after the results.", "structure": {"cell": {"a": 7.842, "b": 4.605, "c": 8.567}, "sites": [["Sr", "4c", 0.0151, 0.25, 0.1834], ["Mg", "4c", 0.1413, 0.25, 0.5629], ["Ge", "4c", 0.2803, 0.25, 0.8914]], "relaxed_in": "r²SCAN", "starting_structure": "a calculated one from the Materials Project"}, "values": {"conductivity_W_per_m_K": 3.2, "conductivity_by_axis_W_per_m_K": {"a": 3.2, "b": 3.7, "c": 2.6}, "isotopically_pure_conductivity_W_per_m_K": 3.3, "conductivity_in_100_nm_grains_W_per_m_K": 2.4, "conductivity_by_axis_within_one_100_nm_grain_W_per_m_K": {"a": 2.3, "b": 2.7, "c": 2.1}, "frequency_below_which_heat_is_carried_in_100_nm_grains_cm-1": {"50%": 66, "90%": 114}, "percent_of_heat_by_the_lowest_three_branches_in_100_nm_grains": 61, "lattice_thermal_diffusivity_mm2_per_s": 2.1, "isochoric_heat_capacity_MJ_per_m3_K": 1.53, "heat_carriers": {"median_free_path_nm": 24, "median_speed_km_per_s": 2.6, "median_lifetime_ps": 9.3, "percent_of_heat_capacity_that_carries_half_the_heat": 1.5}, "frequency_below_which_heat_is_carried_cm-1": {"50%": 59, "90%": 105}, "percent_of_heat_by_frequency_cm-1": {"0 to 40": 28, "40 to 60": 23, "60 to 80": 24, "80 to 100": 13, "100 to 120": 6, "120 to 140": 4, "over 140": 3}, "percent_of_heat_by_branch": {"1": 20, "2": 21, "3": 28, "4": 5, "5": 5, "6": 2, "7 to 36": 19}, "modes_that_carry_the_most_heat": [{"branch": 3, "at": "q = (0, 1/13, 0)", "equivalent_wavevectors": 2, "frequency_cm-1": 27, "speed_km_per_s": 4.8, "lifetime_ps": 50, "percent_of_heat": 2.9}, {"branch": 3, "at": "q = (1/7, 0, 0)", "equivalent_wavevectors": 2, "frequency_cm-1": 31, "speed_km_per_s": 5.0, "lifetime_ps": 40, "percent_of_heat": 2.7}, {"branch": 3, "at": "q = (1/7, 1/13, 1/7)", "equivalent_wavevectors": 8, "frequency_cm-1": 48, "speed_km_per_s": 4.6, "lifetime_ps": 15, "percent_of_heat": 2.5}, {"branch": 3, "at": "q = (0, 1/13, 1/7)", "equivalent_wavevectors": 4, "frequency_cm-1": 40, "speed_km_per_s": 5.0, "lifetime_ps": 19, "percent_of_heat": 2.0}, {"branch": 3, "at": "q = (1/7, 1/13, 0)", "equivalent_wavevectors": 4, "frequency_cm-1": 41, "speed_km_per_s": 4.7, "lifetime_ps": 17, "percent_of_heat": 1.7}, {"branch": 3, "at": "q = (1/7, 0, 1/7)", "equivalent_wavevectors": 4, "frequency_cm-1": 37, "speed_km_per_s": 4.5, "lifetime_ps": 18, "percent_of_heat": 1.7}, {"branch": 2, "at": "q = (1/7, 1/13, 0)", "equivalent_wavevectors": 4, "frequency_cm-1": 26, "speed_km_per_s": 3.0, "lifetime_ps": 38, "percent_of_heat": 1.6}, {"branch": 3, "at": "q = (1/7, 2/13, 1/7)", "equivalent_wavevectors": 8, "frequency_cm-1": 67, "speed_km_per_s": 4.4, "lifetime_ps": 12, "percent_of_heat": 1.5}], "heat_capacity_weighted_anharmonic_linewidth_percent_of_frequency": 1.4, "cubic_forces_at_classical_thermal_displacements_percent_of_harmonic": 18, "four_phonon_percent_of_heat_carrying_phonons_scattering": 7, "tunnelling_percent_of_conductivity": 5}, "ground_state": {"method": "r²SCAN", "program": "dft", "energy_above_hull_meV_per_atom": 11, "magnetic_order": "none"}, "notes_on_the_results": {"notes": ["The conductivity would be 7% higher without four-phonon scattering, and unchanged in the relaxation-time approximation.", "Our own correction for the longest sound waves, which phono3py's mesh samples poorly, gives 10% of the conductivity.", "Tunnelling isn't calculated again for the mean values without four-phonon scattering, with one isotope of each element and in grains, but is held at 0.15 W/(m K).", "By the fitted force constants, the lowest optical mode at Γ is 81 cm⁻¹, with 58% of its kinetic energy on Sr and 39% on Ge; and the lowest mode of the waves that double the cell, at q = (0, 0, 1/2), is 52 cm⁻¹, moving the atoms mostly along a, with 53% of its kinetic energy on Sr, 34% on Ge and 12% on Mg.", "A separate calculation of its harmonic spectrum, by frozen waves, found no imaginary mode at its own wavevectors.", "The remaining notes are on the crystal's structure and ground state.", "The crystal lies 11 meV per atom above another structure of this formula, one built by analogy with a form of BaMgGe, in space group P4/nmm.", "In r²SCAN, a gap as narrow as this crystal's is often half the real one, or less."]}, "run_times": {"this_property": ["Drawing of randomly displaced supercells: 2 s on 4 vCPUs (AMD EPYC).", "r²SCAN single point, 122 runs: from 17 s (36 atoms, 18 k-points) to 89 s (60 atoms, 40 k-points) on 16 vCPUs (AMD EPYC), summing to 73 min.", "r²SCAN DFPT permittivity and Born charges with their ground state (12 atoms, 128 k-points, 686-point k-mesh for the density and further k-points of its own for the field's response): 86 s on 16 vCPUs (AMD EPYC).", "phono3py and FourPhonon, phonon Boltzmann transport with three-phonon scattering and randomly sampled four-phonon processes, after a fit of force constants to given forces (12 atoms, 637 three-phonon q-points): 2.5 min on 16 vCPUs (Intel Xeon).", "Together these used 20 vCPU-hours."]}}